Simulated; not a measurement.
{"formula": "Ba2Pr2Co4O11", "space_group": "P2/m", "property": "orbital make-up of the electronic states", "method": {"name": "r²SCAN+U (U = 2.3 eV on Co), with Löwdin's projections of the states", "program": "our DFT code", "known_error": "In our tests on eleven compounds of Cr to Ni, VASP's U, which acts on other orbitals than our DFT code's, gave the d states 1 to 9 points more of the valence edge, in one made the lowest empty state another band's, and moved the d states' centre up by up to 0.4 eV and the anion's p down by up to 0.6 in the five where those were compared, while another choice of orbitals often changes a share by 10 to 60% of itself."}, "notes": ["Our DFT code projects the states on free atoms' orbitals, made orthogonal by Löwdin's method, and our own script averages over energy, so counts and shares are approximate.", "A shell's centre is the mean energy of the middle 80% of its filled states, over all its element's atoms, and its marks are the means around their 10% and 90% points. Its count includes its share of the bonds, so a formally empty shell has one too.", "What a shell has below the lowest energy that is counted, as in the 2s bands of N, O and F, is left out, so its count can be short.", "Energies are from the Fermi level, and states are counted down to −12 eV, or −17 for Ba 5p. A shell may have gaps between its marks, so its centre is a mean and needn't be a level. Weight in a distant band can pull a mark far out, and the centre too.", "The U lowers the filled states of the shell that it acts on and raises the empty ones, so these figures depend on its size.", "Densities of states are of both spins, and are converged to about 5%, except beside narrow peaks and in dips. Those at the Fermi level are averaged over about 0.1 eV, so beside a steep edge they take in its tail.", "The rest of the states lies in shells that aren't named, such as most elements' outer s, or in no orbital, as between the atoms. Most metals' empty p shells aren't projected on, so their neighbours' counts and shares take in part of that weight.", "The empty d shell of Ba is projected on for the shares, and not for the counts.", "The d shells of Ba and Pr are wide enough to take in part of the neighbours' states, so their weight in the filled states and at the Fermi level can be too high.", "These states are calculated without spin–orbit coupling, which would split Ba 5p.", "The remaining notes are on the crystal's structure and ground state.", "Pr is calculated as trivalent, with its 4f electrons held in the core, so their moment and levels are left out. Its PAW file is pslibrary's, regenerated with an added f projector that was set by agreement with VASP.", "r²SCAN+U can choose the wrong magnetic order, or give one to a crystal that really has none.", "With a U, an order of the d orbitals can distort a crystal far more than it really does."], "caution": "The crystal's structure or ground state is in some doubt; see the notes after the results.", "values": {"filled_shells": {"Ba 5p": {"electrons_per_atom": 5.9, "centre_eV": -11.49, "lower_mark_eV": -11.8, "upper_mark_eV": -10.2}, "Pr 5d": {"electrons_per_atom": 1.2, "centre_eV": -3.58, "lower_mark_eV": -6.0, "upper_mark_eV": -1.7}, "Co 3d": {"electrons_per_atom": 7.0, "centre_eV": -4.39, "lower_mark_eV": -7.1, "upper_mark_eV": -1.2}, "O 2p": {"electrons_per_atom": 5.1, "centre_eV": -3.1, "lower_mark_eV": -5.8, "upper_mark_eV": -1.3}}, "states_at_the_fermi_level_per_eV_per_atom": 0.11, "mean_states_per_eV_per_atom_in_ranges_from_the_fermi_level": {"−1.5 to 0 eV": 0.46, "−0.3 to 0 eV": 0.096, "0 to 0.3 eV": 0.11, "0 to 1.5 eV": 0.22}, "shares_at_the_fermi_level_percent": {"O 2p": 59, "Co 3d": 33, "Pr 5d": 1, "the rest": 6}, "states_at_the_fermi_level_per_eV_per_atom_of_its_element": {"Ba 5d": 0.003, "Pr 5d": 0.008, "Co 3d": 0.17, "O 2p": 0.11}}, "structure": {"cell": {"a": 7.7, "b": 3.946, "c": 7.895, "beta": 90.15}, "sites": [["Ba", "2m", 0.0002, 0, 0.7514], ["Pr", "2m", 0.4984, 0, 0.7692], ["Co", "2n", 0.2506, 0.5, 0.001], ["Co", "2n", 0.2519, 0.5, 0.4991], ["O", "1b", 0, 0.5, 0], ["O", "1e", 0.5, 0.5, 0], ["O", "1f", 0, 0.5, 0.5], ["O", "2m", 0.2671, 0, 0.9998], ["O", "2m", 0.3002, 0, 0.5009], ["O", "2n", 0.2917, 0.5, 0.7271], ["O", "2n", 0.2965, 0.5, 0.2736]], "relaxed_in": "r²SCAN+U (U = 2.3 eV on Co)", "starting_structure": "a calculated one from the Open Quantum Materials Database"}, "ground_state": {"method": "r²SCAN+U", "program": "our DFT code", "energy_above_hull_meV_per_atom": 15, "magnetic_order_without_4f_moments": "antiferromagnetic"}, "notes_on_the_results": {"notes": ["Within 1.5 eV of the Fermi level the density of states, per eV and atom and averaged over about 0.1 eV, is highest (1.07) at −1.35 eV. Within 1.5 eV of the Fermi level it is lowest (0.037) at +0.75 eV.", "The remaining notes are on the crystal's structure and ground state.", "The crystal's structure is within 0.1 Å of space group Pmmm.", "The crystal's relaxation began in space group Pmmm with 19 atoms in the primitive cell, and didn't keep that symmetry.", "Another structure of this formula, one from the Materials Project in space group I4/mmm, lies 9 meV per atom below the crystal.", "The electrons with a U may settle in several states, and this is the lowest that a search found in this cell.", "The crystal comes out as a metal with its U, which suits insulators: a U favours moments, and an order of charges or orbitals that would open a gap can be missed."]}, "run_times": {"this_property": ["Our DFT code, r²SCAN+U single point with density of states, 2 runs (38 atoms, 135 k-points, 765-point k-mesh for the density of states, spin-polarised): 35 to 36 min each on 16 vCPUs (AMD EPYC).", "Of these, the runs added for the analysis of the shells (methods run: r²SCAN+U) used 9.7 vCPU-hours.", "Of these, the runs added for the analysis of the Fermi level (methods run: r²SCAN+U) used 9.2 vCPU-hours.", "A calculation may also rest on runs that weren't added for it."]}}